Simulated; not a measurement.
{"formula": "MgGa2GeO6", "space_group": "C2/c", "property": "lattice thermal conductivity", "of": {"temperature_K": 300}, "method": {"name": "the phonons' Boltzmann equation with three-phonon, four-phonon and isotope scattering, and wave-like tunnelling between branches, on forces from r²SCAN", "program": "The DFT code, phono3py 4.13 and FourPhonon 1.3, with our own scripts for the force constants", "known_error": "In our test of r²SCAN near 300 K on 7 crystals with such strongly damped phonons, it was typically a factor of 1.4 from the measured value, and mostly too low."}, "notes": ["The crystal is taken as perfectly ordered, and any mixing of its elements on one kind of site, as in a solid solution, would usually lower the conductivity, and greatly if their masses differ widely.", "The conductivity is a mean over directions, for the perfect lattice as it is at 0 K, whether or not that survives to this temperature.", "The force constants were fitted to the forces in 70 randomly displaced supercells, with Born charges found by perturbation theory with r²SCAN.", "The strongest bonds set the cubic forces' share, which says little of a loosely held atom.", "The carriers' medians are weighted by the heat that each mode carries, and that of the free path needn't be the product of the other two. These medians follow whichever modes still carry the heat, so more scattering can raise them.", "Branches are counted from the lowest at each wavevector.", "The phonons' mesh has 350 wavevectors, and a listed mode's share of the heat is that of all its equivalent wavevectors together. The modes nearest Γ also stand for the longer waves that the mesh misses, so their shares, and those of the lowest frequencies, depend on the mesh.", "Tunnelling between branches is in the conductivity, and is left out of the shares of the heat and of the medians.", "An element's sites are numbered in the order in which the structure lists them.", "Wavevectors q are in the reciprocal axes of the conventional cell. After ≡ comes the shortest equivalent one.", "The remaining notes are on the crystal's structure and ground state.", "The gap in r²SCAN is typically 20 to 30% too narrow, by our tests."], "caution": "Some of these results are doubtful; see the notes after them.", "structure": {"cell": {"a": 9.076, "b": 10.339, "c": 5.5, "beta": 114.21}, "sites": [["Mg", "4e", 0, 0.0986, 0.25], ["Ga", "8f", 0.1383, 0.4182, 0.1787], ["Ge", "4e", 0, 0.8155, 0.25], ["O", "8f", 0.1076, 0.2434, 0.0726], ["O", "8f", 0.1174, 0.4293, 0.4961], ["O", "8f", 0.1234, 0.0747, 0.6673]], "relaxed_in": "r²SCAN", "starting_structure": "a calculated one from the Alexandria database"}, "values": {"conductivity_W_per_m_K": 3.4, "conductivity_by_axis_W_per_m_K": {"a": 3.7, "b": 2.9, "c": 3.4}, "principal_conductivities_W_per_m_K": [2.9, 3.3, 3.9], "isotopically_pure_conductivity_W_per_m_K": 3.4, "conductivity_in_100_nm_grains_W_per_m_K": 2.5, "conductivity_by_axis_within_one_100_nm_grain_W_per_m_K": {"a": 2.9, "b": 2.0, "c": 2.5}, "frequency_below_which_heat_is_carried_in_100_nm_grains_cm-1": {"50%": 63, "90%": 234}, "percent_of_heat_by_the_lowest_three_branches_in_100_nm_grains": 71, "lattice_thermal_diffusivity_mm2_per_s": 1.3, "isochoric_heat_capacity_MJ_per_m3_K": 2.59, "heat_carriers": {"median_free_path_nm": 36, "median_speed_km_per_s": 3.4, "median_lifetime_ps": 8.6, "percent_of_heat_capacity_that_carries_half_the_heat": 0.36}, "frequency_below_which_heat_is_carried_cm-1": {"50%": 53, "90%": 163}, "percent_of_heat_by_frequency_cm-1": {"0 to 50": 46, "50 to 100": 34, "100 to 150": 8, "150 to 200": 4, "200 to 250": 1, "250 to 300": 1, "300 to 350": 1, "over 350": 4}, "percent_of_heat_by_branch": {"1": 24, "2": 36, "3": 20, "4": 2, "5": 1, "6": 1, "7 to 60": 15}, "modes_that_carry_the_most_heat": [{"branch": 2, "at": "q = (0, 1/5, 0)", "equivalent_wavevectors": 2, "frequency_cm-1": 25, "speed_km_per_s": 3.8, "lifetime_ps": 78, "percent_of_heat": 5.8}, {"branch": 2, "at": "q = (0, 0, 1/7)", "equivalent_wavevectors": 2, "frequency_cm-1": 35, "speed_km_per_s": 3.5, "lifetime_ps": 46, "percent_of_heat": 4.4}, {"branch": 2, "at": "q = (1/5, 0, 0)", "equivalent_wavevectors": 2, "frequency_cm-1": 29, "speed_km_per_s": 3.5, "lifetime_ps": 43, "percent_of_heat": 3.6}, {"branch": 1, "at": "q = (1/5, 0, 0)", "equivalent_wavevectors": 2, "frequency_cm-1": 28, "speed_km_per_s": 3.5, "lifetime_ps": 43, "percent_of_heat": 3.5}, {"branch": 2, "at": "q = (1/5, 1/5, 0)", "equivalent_wavevectors": 4, "frequency_cm-1": 39, "speed_km_per_s": 3.8, "lifetime_ps": 19, "percent_of_heat": 3.1}, {"branch": 1, "at": "q = (1/5, 1/5, −1/7)", "equivalent_wavevectors": 4, "frequency_cm-1": 37, "speed_km_per_s": 3.5, "lifetime_ps": 19, "percent_of_heat": 2.8}, {"branch": 3, "at": "q = (0, 0, 1/7)", "equivalent_wavevectors": 2, "frequency_cm-1": 53, "speed_km_per_s": 5.2, "lifetime_ps": 13, "percent_of_heat": 2.7}, {"branch": 3, "at": "q = (0, 1/5, 1/7)", "equivalent_wavevectors": 4, "frequency_cm-1": 67, "speed_km_per_s": 5.1, "lifetime_ps": 8.7, "percent_of_heat": 2.7}], "heat_capacity_weighted_anharmonic_linewidth_percent_of_frequency": 4.8, "cubic_forces_at_classical_thermal_displacements_percent_of_harmonic": 15, "four_phonon_percent_of_heat_carrying_phonons_scattering": 8, "tunnelling_percent_of_conductivity": 18}, "ground_state": {"method": "r²SCAN", "program": "dft", "energy_above_hull_meV_per_atom": 126, "magnetic_order": "none"}, "notes_on_the_results": {"notes": ["The direction of the lowest principal value lies along b.", "The conductivity would be 8% higher without four-phonon scattering, and unchanged in the relaxation-time approximation.", "Our own correction for the longest sound waves, which phono3py's mesh samples poorly, gives 16% of the conductivity.", "The grains' walls are taken to scatter every phonon. The conductivity in grains includes 0.62 W/(m K) of tunnelling, which was calculated again with the walls' scattering added to the modes' widths. The values by axis within one grain include tunnelling.", "Tunnelling isn't calculated again for the mean values without four-phonon scattering and with one isotope of each element, but is held at 0.62 W/(m K).", "By the fitted force constants, the lowest optical mode at Γ is 89 cm⁻¹, with 41% of its kinetic energy on O (18% on O1 and 14% on O3), 34% on Ge and 17% on Ga; and the lowest mode of the waves that double the cell, at the zone-boundary point q = (1, 0, 0) ≡ (0, 1, 0), is 56 cm⁻¹, with 60% of its kinetic energy on Ga, 25% on O (13% on O2 and 10% on O3) and 13% on Ge. A mode can be low because its atoms are heavy, so these shares needn't show which atom is held most loosely.", "At 300 K its phonons are strongly damped. Heat then also shifts their frequencies, which is left out, and can change the value by a third or more.", "A separate calculation of its harmonic spectrum, by frozen waves, found no imaginary mode at its own wavevectors."]}, "run_times": {"this_property": ["Drawing of randomly displaced supercells: 2 s on 4 vCPUs (AMD EPYC).", "r²SCAN single point, 68 runs: from 4 s (60 atoms, 2×2×2 k-mesh) to 45 s (100 atoms, 2×2×2 k-mesh) on 16 vCPUs, summing to 17 min.", "r²SCAN single point, 6 runs (60 atoms): from 20 s (4 k-points) to 28 s (6 k-points) on 4 vCPUs (Intel Xeon), summing to 2.5 min.", "r²SCAN DFPT permittivity and Born charges with their ground state (20 atoms, 75 k-points, further k-points of its own for the field's response): 17 s on 16 vCPUs (AMD EPYC).", "phono3py and FourPhonon, phonon Boltzmann transport with three-phonon scattering and randomly sampled four-phonon processes, after a fit of force constants to given forces (20 atoms, 350 three-phonon q-points): 5.6 min on 16 vCPUs (AMD EPYC).", "Together these used 6.2 vCPU-hours."]}}